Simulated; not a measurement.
{"material": "amorphous SiO₂/largely crystalline HfO₂ with an oxide layer of Gd, at 3.6×10¹⁴ cations/cm²", "family": "thinner and thicker dipole layers between amorphous silica and largely crystalline hafnia", "design": {"dopant": "Gd", "codopant": null, "share": 50, "cations": 4}, "added_cations_1e14_per_cm2": {"Gd": 3.63}, "method": "Learned potentials made this structure. NEP89 quenched the two films, and PET-MAD relaxed them, and then, with every mass set to 25 u, melted the middle of the stack at 5000 K, held it at 3200 K for 4.5 ps, cooled it to 1400 K in 9 ps and then to 100 K, and relaxed it. r²SCAN in VASP at 420 eV (PAW, Γ point, dipole correction) then relaxed it for up to 12 steps, towards 0.12 eV/Å. Atoms tagged 0 stayed where the potentials put them, and those tagged 2 moved as one body. A threshold shift is the vacuum step of a blank, which is the same stack with a layer of HfO₂, less this stack's. The learned potential is poor for open 4f shells, so it melted Y in place of Gd, and only the DFT relaxation tells the two apart. There Gd is trivalent, with its 4f electrons held in the core, so their levels are left out of the gap. Our DFT code has no PAW file of Eu, Gd or Yb with 4f in the core, so VASP calculated these cells. The undoped ones are our DFT code's. The blank's layer has as many cations as this one. What HSE06 adds to the blank is taken from a blank with eight. No cell was tested for whether bonds still join the silica to the hafnia.", "check_against_measurements": "At this dose the method failed its check. With La, Al and Y, mean shifts from the blank were 0.165 V off, where predicting no shift gives 0.166, though the three came out in the measured order. From the stack with no layer, which wasn't the check's zero, they were 0.05 V off. The measured values were interpolated or scaled from other doses, and the other elements and quantities are unchecked at this one. Measured with Gd alone, in other stacks: about −0.35 V from a cap of unknown dose, though +0.11 V without the gate's silicon overlayer (Caraveo-Frescas et al., Applied Physics Letters, 2012).", "limits": "There is no silicon channel, gate metal or fixed charge, and the layer was put at the interface by hand. The potentials have no explicit long-range electrostatics. PET-MAD's energies favour large dipoles more than r²SCAN's do, so it probably exaggerates differences between layers. The slab's free faces can set its gap. The melt's height is fixed by an assumed volume for each oxide, which the added thickness mostly repeats.", "note": "This is one small glass. Its step scatters from glass to glass by 0.6 to 1.2 V, depending on the layer, so only the mean of many is a prediction. A state's shares are of its weight inside VASP's PAW spheres, and another division would give other shares.", "zero_of_the_shifts": "The blank only adds HfO₂ to HfO₂, which should shift nothing, yet its vacuum step lies 0.21 ± 0.05 V from that of the stack with no layer, for an unknown cause. So the zero of these shifts is unsure by about that much, and those from the blank were mostly more negative than the measured ones.", "threshold_shift_of_all_cells_V": {"mean": -0.266, "standard_error": 0.08, "cells": 127, "mean_from_the_stack_with_no_layer": -0.051}, "r2SCAN": {"vacuum_step_hafnia_less_silica_eV": -0.71, "slab_gap_eV": 3.923, "highest_filled_state_shares": {"Si": 0.0, "O": 0.94, "Hf": 0.06, "Gd": 0.0}, "lowest_empty_state_shares": {"Si": 0.25, "O": 0.32, "Hf": 0.34, "Gd": 0.09}, "threshold_shift_V": -0.55, "largest_force_left_eV_per_angstrom": 0.16, "dopants": {"Gd": {"effective_coordination_number": 5.11, "oxygen_bond_angstrom": 2.298, "share_of_its_oxygens_on_Si": 0.59, "share_of_its_oxygens_on_Hf": 0.76}}, "Si_O_Si_bridges": 41, "oxygens_on_one_Si": 14, "O_O_bonds": 0}, "structure_from_the_learned_potentials": {"cell_angstrom": [10.5, 10.5, 28.0], "elements": "Si O Si O O O O O O Si O O O O Si Si O Si O Si O O O O Si O Si Si O O Si O O Si Si Si O O O Si O Si O O O Si Si Si Si O O O O O O O O O O O Si Si O O Si O O Si O O O O O O O Hf Hf O O Hf O O O Hf O O Hf O Hf O O Hf O Hf O O Hf Hf O O Hf O O Hf O O O O Hf Hf Hf O O O O O Hf O Hf O O O O O O O O Hf Hf O O O Hf Hf Hf O O O O O O Hf Hf O O O Gd O Gd Gd O O O Gd", "tags": "0001010000110101000111100111100111110110010100100001100100011101111000111121211111212121212121111122121121212222111221222221121112212212122212221111111111", "positions_angstrom": [[9.522, 5.212, 6.468], [1.116, 10.161, 7.679], [8.882, 2.516, 6.462], [2.481, 9.09, 11.761], [2.77, 6.05, 5.636], [7.882, 3.39, 12.332], [8.828, 3.955, 5.685], [6.67, 3.954, 9.035], [2.35, 8.626, 5.754], [1.227, 9.735, 6.089], [8.92, 4.492, 10.21], [2.685, 8.58, 15.386], [7.623, 1.512, 6.195], [4.233, 8.366, 10.084], [9.323, 7.994, 6.408], [3.514, 4.301, 9.225], [2.025, 3.406, 5.374], [4.542, 7.228, 8.919], [2.175, 1.933, 7.424], [3.482, 9.742, 10.62], [7.03, 9.549, 10.63], [0.82, 1.74, 9.649], [2.312, 2.035, 11.898], [5.944, 7.46, 8.1], [6.15, 8.318, 6.72], [4.551, 0.048, 11.55], [0.277, 5.457, 16.54], [9.805, 8.24, 9.54], [2.862, 0.162, 9.47], [8.635, 5.38, 7.836], [1.447, 2.0, 5.967], [5.466, 9.067, 13.646], [7.352, 1.588, 10.3], [7.467, 8.074, 11.24], [9.23, 4.125, 11.739], [1.371, 2.751, 10.828], [1.71, 0.561, 5.246], [4.535, 3.072, 9.755], [3.992, 0.4, 14.221], [3.375, 7.465, 6.204], [9.518, 6.581, 5.626], [7.185, 2.551, 13.537], [7.717, 8.217, 6.3], [4.257, 5.75, 9.584], [3.365, 7.484, 7.83], [2.111, 4.739, 6.35], [1.361, 7.845, 11.914], [8.258, 4.146, 8.811], [6.875, 0.624, 7.361], [3.033, 4.495, 7.645], [9.944, 7.774, 7.914], [6.382, 1.111, 13.162], [9.646, 5.43, 12.579], [5.924, 9.937, 6.813], [8.842, 2.826, 8.06], [9.524, 9.842, 10.011], [4.935, 7.755, 5.749], [0.576, 4.932, 6.848], [10.242, 9.147, 5.72], [0.607, 7.798, 10.451], [8.021, 0.075, 9.848], [6.098, 2.539, 9.541], [5.98, 1.523, 8.353], [8.516, 7.458, 10.144], [5.089, 0.09, 13.088], [0.035, 3.176, 11.636], [6.229, 7.092, 11.443], [1.67, 0.915, 8.577], [10.326, 1.927, 6.09], [8.086, 10.448, 8.206], [2.168, 4.003, 10.1], [2.275, 6.555, 12.319], [0.656, 3.124, 14.356], [9.165, 8.409, 15.255], [1.422, 4.683, 22.749], [6.164, 7.288, 18.006], [8.428, 6.128, 21.219], [8.437, 1.853, 14.308], [7.67, 8.71, 18.063], [9.393, 7.783, 18.645], [8.17, 6.334, 19.049], [5.595, 7.463, 16.004], [6.671, 2.292, 20.743], [6.957, 0.672, 17.919], [1.416, 2.24, 22.686], [6.308, 3.515, 14.459], [3.171, 3.535, 22.325], [1.575, 0.497, 19.121], [6.672, 3.542, 22.33], [4.272, 5.763, 14.094], [4.926, 9.934, 22.746], [2.728, 2.81, 16.899], [10.169, 7.535, 20.728], [5.963, 5.391, 15.147], [5.112, 6.014, 19.138], [3.272, 0.743, 16.928], [9.823, 2.57, 15.654], [3.45, 10.285, 18.624], [6.676, 10.262, 20.932], [8.428, 9.94, 22.744], [5.905, 4.085, 18.637], [3.176, 5.006, 20.934], [1.733, 4.696, 16.565], [4.546, 9.221, 15.73], [10.172, 10.261, 20.922], [8.22, 8.396, 12.664], [3.17, 2.285, 20.738], [0.111, 6.517, 17.734], [4.926, 0.877, 21.224], [10.175, 8.789, 22.312], [1.423, 0.874, 21.211], [10.164, 2.289, 20.732], [5.126, 0.689, 19.063], [0.712, 2.11, 17.111], [6.272, 10.4, 16.139], [8.424, 2.247, 22.695], [4.926, 6.124, 21.222], [3.164, 3.065, 15.036], [3.177, 8.787, 22.316], [6.686, 7.54, 20.737], [3.179, 7.534, 20.733], [3.177, 10.258, 20.925], [4.92, 4.686, 22.754], [0.404, 6.324, 15.115], [4.494, 8.765, 17.84], [1.425, 7.492, 22.681], [4.182, 3.506, 18.009], [0.69, 8.834, 15.379], [10.314, 0.584, 18.136], [8.435, 7.496, 22.694], [6.674, 5.013, 20.94], [8.58, 0.635, 19.131], [8.423, 0.881, 21.217], [1.424, 6.12, 21.215], [9.159, 6.969, 13.765], [4.918, 2.242, 22.699], [9.56, 4.387, 16.389], [4.93, 7.493, 22.692], [8.425, 4.69, 22.75], [10.174, 5.007, 20.93], [0.144, 9.223, 17.476], [6.68, 8.79, 22.322], [10.171, 3.536, 22.321], [1.426, 9.934, 22.736], [6.899, 2.594, 17.798], [0.462, 0.178, 14.83], [2.066, 1.412, 13.891], [0.447, 8.192, 13.215], [7.992, 10.163, 14.781], [2.122, 4.947, 14.231], [8.849, 0.831, 16.617], [6.437, 5.309, 17.129], [7.465, 6.152, 14.288], [4.442, 7.273, 12.525]]}, "structure_after_r2SCAN": {"cell_angstrom": [10.5, 10.5, 28.0], "elements": "Si O Si O O O O O O Si O O O O Si Si O Si O Si O O O O Si O Si Si O O Si O O Si Si Si O O O Si O Si O O O Si Si Si Si O O O O O O O O O O O Si Si O O Si O O Si O O O O O O O Hf Hf O O Hf O O O Hf O O Hf O Hf O O Hf O Hf O O Hf Hf O O Hf O O Hf O O O O Hf Hf Hf O O O O O Hf O Hf O O O O O O O O Hf Hf O O O Hf Hf Hf O O O O O O Hf Hf O O O Gd O Gd Gd O O O Gd", "tags": "0001010000110101000111100111100111110110010100100001100100011101111000111121211111212121212121111122121121212222111221222221121112212212122212221111111111", "positions_angstrom": [[9.522, 5.212, 6.468], [1.116, 10.161, 7.679], [8.882, 2.516, 6.462], [2.521, 9.146, 11.729], [2.77, 6.05, 5.636], [7.876, 3.497, 12.24], [8.828, 3.955, 5.685], [6.67, 3.954, 9.035], [2.35, 8.626, 5.754], [1.227, 9.735, 6.089], [8.973, 4.528, 10.168], [2.768, 8.665, 15.183], [7.623, 1.512, 6.195], [4.251, 8.385, 10.058], [9.323, 7.994, 6.408], [3.512, 4.303, 9.228], [2.025, 3.406, 5.374], [4.542, 7.228, 8.919], [2.175, 1.933, 7.424], [3.517, 9.778, 10.574], [7.063, 9.554, 10.624], [0.811, 1.732, 9.639], [2.315, 2.024, 11.882], [5.944, 7.46, 8.1], [6.15, 8.318, 6.72], [4.603, 0.13, 11.422], [0.391, 5.535, 16.414], [9.848, 8.279, 9.518], [2.88, 0.177, 9.424], [8.635, 5.38, 7.836], [1.447, 2.0, 5.967], [5.562, 9.113, 13.455], [7.372, 1.601, 10.281], [7.507, 8.073, 11.213], [9.271, 4.158, 11.694], [1.37, 2.738, 10.817], [1.71, 0.561, 5.246], [4.539, 3.082, 9.766], [4.104, 0.431, 14.091], [3.375, 7.465, 6.204], [9.518, 6.581, 5.626], [7.213, 2.605, 13.425], [7.717, 8.217, 6.3], [4.25, 5.755, 9.586], [3.365, 7.484, 7.83], [2.111, 4.739, 6.35], [1.412, 7.879, 11.83], [8.258, 4.146, 8.811], [6.875, 0.624, 7.361], [3.033, 4.495, 7.645], [9.944, 7.774, 7.914], [6.448, 1.186, 12.985], [9.786, 5.43, 12.531], [5.924, 9.937, 6.813], [8.842, 2.826, 8.06], [9.552, 9.88, 10.002], [4.935, 7.755, 5.749], [0.576, 4.932, 6.848], [10.242, 9.147, 5.72], [0.689, 7.86, 10.359], [8.04, 0.092, 9.845], [6.098, 2.538, 9.544], [5.98, 1.523, 8.353], [8.59, 7.478, 10.147], [5.186, 0.145, 12.942], [0.022, 3.143, 11.6], [6.296, 7.05, 11.344], [1.67, 0.915, 8.577], [10.326, 1.927, 6.09], [8.086, 10.448, 8.206], [2.164, 4.0, 10.101], [2.323, 6.582, 12.187], [0.677, 3.125, 14.26], [9.241, 8.311, 15.231], [1.454, 4.822, 22.418], [6.276, 7.338, 17.774], [8.46, 6.267, 20.888], [8.499, 1.947, 14.16], [7.722, 8.862, 17.812], [9.45, 7.924, 18.354], [8.209, 6.471, 18.731], [5.686, 7.494, 15.778], [6.703, 2.432, 20.412], [6.99, 0.711, 17.656], [1.448, 2.379, 22.355], [6.313, 3.528, 14.362], [3.203, 3.674, 21.994], [1.642, 0.642, 18.838], [6.704, 3.681, 21.998], [4.316, 5.737, 13.952], [4.958, 10.073, 22.415], [2.792, 2.881, 16.768], [10.201, 7.674, 20.397], [6.004, 5.413, 14.995], [5.162, 6.097, 18.846], [3.279, 0.804, 16.688], [9.808, 2.706, 15.535], [3.487, 10.33, 18.359], [6.708, 10.401, 20.601], [8.46, 10.079, 22.412], [6.03, 4.127, 18.42], [3.208, 5.145, 20.603], [1.811, 4.736, 16.462], [4.66, 9.276, 15.527], [10.204, 10.4, 20.591], [8.268, 8.389, 12.64], [3.202, 2.424, 20.407], [0.241, 6.634, 17.577], [4.958, 1.016, 20.892], [10.207, 8.928, 21.981], [1.455, 1.013, 20.88], [10.196, 2.428, 20.401], [5.145, 0.773, 18.759], [0.744, 2.187, 16.896], [6.375, 10.442, 15.877], [8.456, 2.386, 22.364], [4.958, 6.264, 20.891], [3.203, 3.085, 14.917], [3.209, 8.927, 21.985], [6.718, 7.68, 20.406], [3.211, 7.673, 20.402], [3.209, 10.397, 20.594], [4.952, 4.825, 22.423], [0.541, 6.384, 14.981], [4.601, 8.854, 17.59], [1.457, 7.631, 22.35], [4.306, 3.57, 17.791], [0.77, 8.766, 15.274], [10.355, 0.689, 17.932], [8.467, 7.636, 22.363], [6.706, 5.152, 20.609], [8.594, 0.776, 18.861], [8.455, 1.02, 20.886], [1.456, 6.259, 20.884], [9.217, 6.95, 13.703], [4.95, 2.382, 22.368], [9.619, 4.536, 16.245], [4.962, 7.632, 22.361], [8.457, 4.83, 22.419], [10.206, 5.146, 20.598], [0.234, 9.318, 17.312], [6.712, 8.929, 21.991], [10.203, 3.676, 21.99], [1.458, 10.073, 22.405], [6.955, 2.639, 17.511], [0.386, 0.043, 14.633], [2.087, 1.339, 13.889], [0.465, 8.184, 13.107], [8.208, 10.179, 14.58], [2.153, 4.926, 14.018], [8.931, 0.906, 16.422], [6.541, 5.347, 16.93], [7.52, 6.1, 14.1], [4.493, 7.302, 12.433]]}, "run_times": ["melt and quench of 2 cells with the learned potential PET-MAD, 64 runs (154 atoms): 1,945 to 4,539 s each on 4 vCPUs (AMD EPYC, Intel Xeon).", "r²SCAN relaxation in VASP, 128 runs (154 atoms): 628 to 22,147 s each on 16 vCPUs (AMD EPYC, Intel Xeon).", "HSE06 single point in VASP, 4 runs (154 atoms): 990 to 1,889 s each on 16 vCPUs (AMD EPYC)."]}